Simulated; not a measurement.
{"formula": "MoNiPd4", "space_group": "P2/m", "property": "orbital make-up of the electronic states", "method": {"name": "r²SCAN, with Löwdin's projections of the states", "program": "our DFT code", "known_error": "In our tests on 61 crystals, our DFT code and VASP agreed within 0.05 eV on a centre and 1 point on a share nine times in ten, but another choice of orbitals often changes a share by 10 to 60% of itself, and typically moves a centre by 0.1 eV, or by 0.3 for an early metal's d and 0.7 for a metal's p."}, "notes": ["Our DFT code projects the states on free atoms' orbitals, made orthogonal by Löwdin's method, and our own script averages over energy, so counts and shares are approximate.", "A shell's centre is the mean energy of the middle 80% of its filled states, over all its element's atoms, and its marks are the means around their 10% and 90% points. Its count includes its share of the bonds, so a formally empty shell has one too.", "Energies are from the Fermi level, and states are counted down to −12 eV, or −17 for Mo 4d. A shell may have gaps between its marks, so its centre is a mean and needn't be a level. Weight in a distant band can pull a mark far out, and the centre too.", "Densities of states are of both spins, and are converged to about 5%, except beside narrow peaks and in dips. Those at the Fermi level are averaged over about 0.1 eV, so beside a steep edge they take in its tail.", "The rest of the states lies in shells that aren't named, such as most elements' outer s, or in no orbital, as between the atoms. Most metals' empty p shells aren't projected on, so their neighbours' counts and shares take in part of that weight."], "values": {"filled_shells": {"Mo 4d": {"electrons_per_atom": 5.1, "centre_eV": -3.03, "lower_mark_eV": -5.3, "upper_mark_eV": -0.5}, "Ni 3d": {"electrons_per_atom": 8.8, "centre_eV": -1.6, "lower_mark_eV": -3.5, "upper_mark_eV": -0.4}, "Pd 4d": {"electrons_per_atom": 9.2, "centre_eV": -3.13, "lower_mark_eV": -5.1, "upper_mark_eV": -0.9}}, "states_at_the_fermi_level_per_eV_per_atom": 0.83, "mean_states_per_eV_per_atom_in_ranges_from_the_fermi_level": {"−1.5 to 0 eV": 1.39, "−0.3 to 0 eV": 1.02, "0 to 0.3 eV": 0.82, "0 to 1.5 eV": 0.73}, "shares_at_the_fermi_level_percent": {"Pd 4d": 41, "Mo 4d": 26, "Ni 3d": 21, "the rest": 12}, "states_at_the_fermi_level_per_eV_per_atom_of_its_element": {"Mo 4d": 1.32, "Ni 3d": 1.02, "Pd 4d": 0.51}}, "structure": {"cell": {"a": 4.714, "b": 2.73, "c": 6.639, "beta": 90.33}, "sites": [["Mo", "1a", 0, 0, 0], ["Ni", "1e", 0.5, 0.5, 0], ["Pd", "2m", 0.3287, 0, 0.3159], ["Pd", "2n", 0.1723, 0.5, 0.6732]], "relaxed_in": "r²SCAN", "starting_structure": "a calculated one from the Alexandria database"}, "ground_state": {"method": "r²SCAN", "program": "our DFT code", "energy_above_hull_meV_per_atom": 72, "magnetic_order": "none"}, "notes_on_the_results": {"notes": ["Within 1.5 eV of the Fermi level the density of states, per eV and atom and averaged over about 0.1 eV, is highest (1.75) at −0.50 eV. Within 1.5 eV of the Fermi level it is lowest (0.46) at the upper end of that range."]}, "run_times": {"this_property": ["Our DFT code, r²SCAN single point with density of states (6 atoms, 624 k-points, 3,360-point k-mesh for the density of states): 26 s on 16 vCPUs (AMD EPYC)."]}}